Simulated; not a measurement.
{"formula": "Li2IrO4", "space_group": "C2/m", "property": "altermagnetism and spin splitting", "method": {"name": "r²SCAN", "program": "dft", "known_error": "Its classing of a given order agreed with a second analysis for all 137 antiferromagnets in our tests, so it is as sure as the calculated order and structure."}, "notes": ["These values belong to the calculated collinear order, which may well not be the real one, and another order would have others.", "The values leave out spin–orbit coupling.", "The remaining notes are on the crystal's structure and ground state.", "The ground state's two gaps alone don't show whether spin–orbit coupling has inverted the bands.", "Without a U, r²SCAN can turn an insulating oxide or halide with moments into a metal.", "The magnetic orders were compared without spin–orbit coupling, which is strong on Ir, and can change which is lowest.", "r²SCAN can give a metal moments that are too large, or that the real one lacks, and can choose the wrong order."], "caution": "The crystal's structure or ground state is in some doubt; see the notes after the results.", "structure": {"cell": {"a": 10.768, "b": 3.097, "c": 4.873, "beta": 107.99}, "sites": [["Li", "4i", 0.3335, 0, 0.4198], ["Ir", "2a", 0, 0, 0], ["O", "4i", 0.1418, 0, 0.3289], ["O", "4i", 0.4271, 0, 0.1498]], "relaxed_in": "r²SCAN", "starting_structure": "a calculated one from the Open Quantum Materials Database"}, "values": {"is_altermagnet": false, "largest_spin_moment_within_a_sphere_μB": 0.34}, "ground_state": {"method": "r²SCAN", "program": "dft", "energy_above_hull_meV_per_atom": 57, "magnetic_order": "antiferromagnetic", "kind_of_order_is_decided_in_this_method": false}, "notes_on_the_results": {"notes": ["In the calculated order, spins are parallel out to 4.87 Å, and opposed in all of the Ir–Ir pairs at 5.60 Å and in none at 5.77 Å. The real crystal's pattern can be another.", "It isn't an altermagnet, since a translation takes one spin's atoms to the other's, which makes the two spins' bands the same at every k-point. None of the orders that were searched is one.", "The remaining notes are on the crystal's structure and ground state.", "The magnetic order is undecided, since the lowest states are too close to rank with confidence."]}}